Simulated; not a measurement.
{"title": "Selective deposition: binding and first reactions of SiMe₂(C₂H₄CF₃)(NMe₂) [(dimethylamino)dimethyl(3,3,3-trifluoropropyl)silane] on amorphous Al₂O₃ with 7.2 OH per nm²", "notation": "A star marks what is bound to the surface. Me is methyl, C₂H₄CF₃ is 3,3,3-trifluoropropyl and NMe₂ is dimethylamido.", "series": [{"series": "Selective deposition: SiMe₂(C₂H₄CF₃)(NMe₂) [(dimethylamino)dimethyl(3,3,3-trifluoropropyl)silane] on each surface", "what_changes": "the surface"}, {"series": "Selective deposition: each inhibitor on amorphous Al₂O₃ with 7.2 OH per nm²", "what_changes": "the inhibitor"}], "method": {"slab": "The slab was cut from a glass that the learned potential PET-MAD-S 1.6 quenched from the melt, and that r²SCAN+rVV10 relaxed to zero stress. Its lower part is held, and carries three split water molecules. That potential placed the water, and annealed the slab, and r²SCAN+rVV10 then chose among several forms. For this record DFT relaxed all but the 52 held atoms of the slab's 111 (Al₃₆H₁₄O₆₁), in a periodic cell of 10.36 by 10.70 Å at 90° (1.11 nm²) that is 35 Å high.", "dft": "Plane-wave PAW DFT, with a cutoff of 570 eV (around which the plane waves fade out), the Γ point alone, Gaussian smearing of 0.01 eV and a dipole correction. Each gas is one molecule in a box, at the same cutoff. Structures were converged on r²SCAN+rVV10's own forces, to 0.03 eV/Å unless a doubt says otherwise, by our optimiser, in which a learned potential only chooses the next point. Each energy is then a single point with a search for lower electronic states, magnetic ones included. The values in HSE06-D3(BJ), optB88-vdW, rev-vdW-DF2 and ωB97M-V are such single points on r²SCAN+rVV10's structures, and not those methods' own minima or saddles.", "search_for_poses": "Poses of the whole molecule were proposed by the learned potential PET-MAD-S 1.6.0 and another learned potential, from 240 starts and by brief heating. DFT relaxed 6 of the lowest. The bound state is the lowest that stayed whole, of those and of the reactions' own starts, and a lower one may exist.", "search_for_reactions": "The sorts of reaction were chosen by rule, from the molecule's groups and the face's sites. Each was searched with the potential PET-MAD (PET-MAD-S 1.6, learned from r²SCAN without spin), with D3(BJ) added, from many docked starts at a few sites of each kind and from the lowest poses, by climbing from half-made bonds and by driving them. A second search with a learned potential proposed further paths. DFT followed the likeliest paths of the likeliest sorts, going by their tops and by how firmly their products are held. A product is its own path's, and a lower one may lie at another site. A saddle has a negative curvature in DFT, and was followed down on both sides. No barrier was searched for between the gas, the bound state and a path's own start. A lower path, or another reaction altogether, may exist.", "warnings": "The optimiser's points go through the program's interface for dynamics, which can warn of a trajectory's energy whenever the search jumps to an unrelated structure. A real change of electronic state at a given structure shows against its single point, and is then listed as a doubt.", "states": "All of these are r²SCAN+rVV10's, unless a key names another method. An atom's number is its place in the cell, and a bonded neighbour is any atom within about 1.3 times the sum of the covalent radii, which at a saddle can be a mere contact. Energies count from the surface before the step, with any arriving gas far away. An imaginary wavenumber is from DFT's curvature along a direction that the optimiser's model gave, so its size is a lower limit. A slab's gap and edges are those of the whole thin slab at its k-points, surface states and underside included, so they aren't the material's own. Where a molecule has no bound empty level, its LUMO is a state of its box. The dipole is the whole cell's, and is positive where its positive end is on top. Lists of vibrations hold the other atoms still, and so can give a smaller imaginary one. Positions are those of the molecule and the atoms that hold it, with the vacuum along +z."}, "known_errors": ["This method's transition states missed our check against measurements: r²SCAN+rVV10 put 18 of 19, mostly of small molecules on silicon and metals, lower against the gas than experiments do, and was off by 0.38 eV on average (76% of their mean size, or 3.7 decades in a rate at 250 °C), and rev-vdW-DF2 by 0.30 eV (59%). A second check judged r²SCAN+rVV10's mean errors by pass marks that we fixed beforehand. Its measurements are mostly of small molecules, and its desorptions mostly of weakly bound ones, near 200 K. The 55 free-energy barriers to desorption from metals were 22% off, mostly too high, which passes, but is no better than guessing one value for all (rev-vdW-DF2 was 30% off, mostly too low, and misses). Without Au and Ag r²SCAN+rVV10's error is 32%, which would miss. The 31 on bare oxides and graphite were 18% off, which passes (rev-vdW-DF2 was 29% off, and misses). The 20 prefactors of desorption were 1.5 decades off, mostly too high, which only just passes, but is no better than guessing one value for all. The 16 free-energy barriers to a first reaction on metals were 26% off, mostly too low, which misses (rev-vdW-DF2 was 26% off, mostly too low, and misses). The 14 free-energy barriers to a layer's decomposition on metals were 51% off, mostly too high, which misses, and is no better than guessing one value for all (rev-vdW-DF2 was 50% off, and misses). The worst was four times too high, in a perfect layer that left its fragments no free site, and 3 more layers gave no value. The 10 chances that a precursor reacts at a collision were 4.2 decades off, too high in 8, which misses, and is no better than guessing one value for all (rev-vdW-DF2 was 4.0 decades off, too high in 8, and misses). About half of those references are our estimates from the dose that saturates a face, whereas the calculation is for its best site. The 12 chances that H₂ or CH₄ reacts at a collision with a metal were 1.6 decades off, too high in 12, which passes (rev-vdW-DF2 was 1.0 decades off, too high in 10, and passes). The 43 full layers' densities were 27% off, which misses. On metals the outcome was right for 42 of 43 molecules that react on heating, and 18 of 27 that leave whole, which misses. Another 5 of its slowest cases hadn't ended. No rate was checked for a precursor of Mo, Ru or Hf, on a native oxide, or for any precursor on a layer.", "In r²SCAN+rVV10, 39 bound states moved by 0.02 eV on average (1% of the binding), and by 0.2 eV at most. The tops of 34 fastest reactions moved by 0.11 eV (11% of the barrier): four were lower by 0.1 to 0.5 eV, and three were higher, the worst by 0.8 and 1.2 eV. Once a slower reaction's top fell by 0.5 eV, which made it the fastest. Both searches share their potentials and their rules for sites, so they can miss the same path.", "Outside the rates, energies are electronic ones, extrapolated to no smearing, with no zero-point, thermal or entropy terms and no spin–orbit coupling. They hold for this slab and coverage, and the slab's size wasn't varied for this case.", "The face is one ideal slab, without steps, defects or impurities other than any that its description names, and it carries one such molecule in each cell.", "These are calculated steps on ideal slabs, and no forecast of whether or where a film grows, even where the methods agree. A rule that we built on such steps called 22 of 50 published cases of selective deposition rightly (44%), where always saying “no selectivity” gets 25.", "The Al₂O₃ slab isn't in its lowest form. The values here count from the slab as it was prepared, unless they say otherwise."], "doubts": ["This is one patch of 1.1 nm² of one glass, whose sites differ from each other and from other patches'."], "binding": {"value": {"quantity": "adsorption energy, which is negative where it binds. With its sign turned it's the barrier to desorption, if none lies in the way of adsorption", "eV": {"r²SCAN+rVV10": -1.45, "HSE06-D3(BJ)": -1.34, "optB88-vdW": -1.58, "rev-vdW-DF2": -1.22, "ωB97M-V": -1.59}, "agreement": "The slab's 5 methods with dispersion agree on the sign, and span 0.37 eV, or 26% of r²SCAN+rVV10's value."}, "relaxed_poses_above_the_lowest_in_r²SCAN+rVV10_eV": "0.00, 0.00, 0.03, 0.15, 0.22, 0.22. These are the relaxations' own energies, before any search for a lower magnetic state.", "held_by": "1 bond between its N and the face's Al", "shortest_distances_Å": {"its N to the face's Al": 2.13}, "its_most_stretched_bond": "Si–N, by 6%", "states": {"the surface alone": {"bonded_neighbours_Å": {"Al89": "O90 1.82, O81 1.85, O71 1.85, O56 1.88, O78 1.93"}, "bader_charges_e": {"Al89": 2.59}, "gap_eV": {"r²SCAN+rVV10": 4.59, "HSE06-D3(BJ)": 5.68}, "band_edges_from_the_vacuum_eV": {"r²SCAN+rVV10": {"highest_filled": -6.72, "lowest_empty": -2.14}, "HSE06-D3(BJ)": {"highest_filled": -7.6, "lowest_empty": -1.92}}, "dipole_e_Å": -0.24}, "the free molecule": {"bonded_neighbours_Å": {"Si112": "N132 1.73, C117 1.87, C113 1.87, C126 1.88", "C131": "H135 1.09, H134 1.10, H136 1.10, N132 1.45", "N132": "C133 1.45, C131 1.45, Si112 1.73"}, "bader_charges_e": {"Si112": 3.01, "C131": 0.4, "N132": -1.52}, "homo_lumo_gap_eV": {"r²SCAN+rVV10": 4.96, "HSE06-D3(BJ)": 5.33}}, "the bound molecule": {"bonded_neighbours_Å": {"Al89": "O90 1.83, O71 1.86, O81 1.88, O78 1.98, O56 2.35, N132 2.13", "Si112": "N132 1.83, C117 1.86, C126 1.87, C113 1.88", "C131": "H135 1.09, H134 1.09, H136 1.09, N132 1.50", "N132": "C133 1.50, C131 1.50, Si112 1.83, Al89 2.13"}, "bader_charges_e": {"Al89": 2.59, "Si112": 2.97, "C131": 0.31, "N132": -1.53, "sum over the atoms from the gas": 0.0}, "gap_eV": {"r²SCAN+rVV10": 4.66, "HSE06-D3(BJ)": 5.72}, "dipole_e_Å": 0.3}}, "vibrations": {"method": "r²SCAN+rVV10, harmonic, with imaginary wavenumbers written as negative", "moving_atoms": "C7H16F3NSi", "zero_point_energy_less_the_reactants_eV": 0.13, "wavenumbers_per_cm": [3143, 3133, 3132, 3111, 3107, 3106, 3097, 3093, 3092, 3091, 3045, 3035, 3024, 3022, 3018, 3010, 1522, 1503, 1495, 1484, 1464, 1460, 1458, 1451, 1447, 1437, 1434, 1427, 1375, 1341, 1283, 1276, 1257, 1249, 1230, 1216, 1192, 1134, 1124, 1109, 1046, 1038, 1015, 906, 895, 861, 839, 811, 791, 760, 750, 693, 675, 649, 640, 604, 551, 531, 485, 410, 381, 357, 352, 341, 327, 295, 283, 264, 256, 232, 214, 197, 182, 165, 152, 134, 113, 105, 90, 73, 63, 59, 52, 40]}, "positions_Å": "O56 18.95 5.97 13.50; O71 19.25 6.80 15.93; O78 16.80 7.12 14.91; O81 16.35 4.68 14.96; Al89 17.89 5.60 15.56; O90 18.97 4.13 15.43; Si112 16.12 6.39 18.44; C113 16.36 6.23 20.30; H114 16.47 5.19 20.63; H115 15.46 6.61 20.80; H116 17.21 6.80 20.67; C117 14.46 5.67 18.03; H118 14.36 4.64 18.38; H119 13.70 6.26 18.55; H120 14.22 5.70 16.96; F121 17.05 10.89 18.95; C122 15.76 10.55 18.72; F123 15.01 11.32 19.54; F124 15.49 10.98 17.45; C125 15.48 9.09 18.92; C126 16.30 8.19 17.99; H127 15.69 8.90 19.98; H128 14.42 8.96 18.74; H129 15.99 8.35 16.96; H130 17.36 8.47 18.04; C131 18.71 5.61 18.38; N132 17.43 5.39 17.63; C133 17.07 3.96 17.86; H134 19.52 5.11 17.85; H135 18.94 6.68 18.44; H136 18.63 5.20 19.39; H137 16.32 3.64 17.13; H138 16.68 3.80 18.87; H139 17.98 3.36 17.76"}, "reactions": [{"sort": "exchange of its NMe₂ with the face's O–H", "equation": "O–H* + SiMe₂(C₂H₄CF₃)(NMe₂) → O–SiMe₂(C₂H₄CF₃)* + HNMe₂", "reacting_bonds": {"where_the_path's_search_began": "at an OH bonded to two Al, with that group's own hydrogen", "bonds_to_form": ["H101–N132", "Si112–O100"], "bonds_to_break": ["O100–H101"], "bonds_free_to_break_or_stay": ["Si112–N132"]}, "outcome": "One saddle was found on the path. DFT relaxed another start at this site to a minimum with the by-product still adsorbed, and that gives the products on the surface. No way to it was joined.", "doubts": ["Some of these results are doubtful; see the notes after them."], "values": [{"quantity": "barrier, from the bound molecule to the highest saddle", "eV": {"r²SCAN+rVV10": 0.78, "HSE06-D3(BJ)": 0.81, "optB88-vdW": 0.78, "rev-vdW-DF2": 0.75, "ωB97M-V": 0.87}, "agreement": "The slab's 5 methods with dispersion span 0.12 eV, or 15% of r²SCAN+rVV10's value."}, {"quantity": "energy of the highest saddle, from the reactants apart", "eV": {"r²SCAN+rVV10": -0.67, "HSE06-D3(BJ)": -0.54, "optB88-vdW": -0.79, "rev-vdW-DF2": -0.47, "ωB97M-V": -0.72}, "agreement": "The slab's 5 methods with dispersion agree on the sign, and span 0.32 eV, or 48% of r²SCAN+rVV10's value."}, {"quantity": "reaction energy with all the products on the surface, from the reactants apart", "eV": {"r²SCAN+rVV10": -2.1, "HSE06-D3(BJ)": -2.07, "optB88-vdW": -2.27, "rev-vdW-DF2": -1.89, "ωB97M-V": -2.11}, "agreement": "The slab's 5 methods with dispersion agree on the sign, and span 0.38 eV, or 18% of r²SCAN+rVV10's value."}, {"quantity": "reaction energy with the by-product in the gas, from the reactants apart", "eV": {"r²SCAN+rVV10": -1.28, "HSE06-D3(BJ)": -1.23, "optB88-vdW": -1.33, "rev-vdW-DF2": -1.09, "ωB97M-V": -1.32}, "agreement": "The slab's 5 methods with dispersion agree on the sign, and span 0.24 eV, or 19% of r²SCAN+rVV10's value."}, {"quantity": "desorption energy of the by-product, which includes the surface's relaxation afterwards, with no barrier searched for", "eV": {"r²SCAN+rVV10": 0.82, "HSE06-D3(BJ)": 0.84, "optB88-vdW": 0.93, "rev-vdW-DF2": 0.8, "ωB97M-V": 0.79}, "agreement": "The slab's 5 methods with dispersion agree on the sign, and span 0.14 eV, or 17% of r²SCAN+rVV10's value."}], "notes": ["Where two minima follow each other on the path, the saddle between them wasn't located. They can differ in conformation or in bonding."], "states": [{"state": "the path's start", "is": "a minimum", "energy_eV": -1.23, "lengths_Å": {"H101–N132": 1.77, "Si112–O100": 3.68, "O100–H101": 1.0, "Si112–N132": 1.76}, "bonded_neighbours_Å": {"O100": "H101 1.00, Al84 1.82, Al75 1.86", "H101": "O100 1.00", "Si112": "N132 1.76, C117 1.86, C113 1.87, C126 1.89", "N132": "C131 1.46, C133 1.47, Si112 1.76"}, "bader_charges_e": {"O100": -1.55, "H101": 0.63, "Si112": 3.0, "N132": -1.49, "sum over the atoms from the gas": 0.03}, "gap_eV": {"r²SCAN+rVV10": 4.15, "HSE06-D3(BJ)": 5.05}, "dipole_e_Å": 0.13}, {"state": "intermediate 1", "is": "a minimum", "energy_eV": -0.68, "lengths_Å": {"H101–N132": 1.05, "Si112–O100": 2.67, "O100–H101": 2.33, "Si112–N132": 1.87}}, {"state": "the saddle", "is": "a saddle", "energy_eV": -0.67, "lengths_Å": {"H101–N132": 1.04, "Si112–O100": 2.35, "O100–H101": 2.3, "Si112–N132": 1.89}, "angles_deg": {"O100–H101–N132": 103, "Si112–N132–H101": 108, "H101–O100–Si112": 63, "N132–Si112–O100": 80}, "imaginary_wavenumber_per_cm": 41, "bonded_neighbours_Å": {"O100": "Al84 1.77, Al75 1.80", "H101": "N132 1.04", "Si112": "C117 1.86, C126 1.88, C113 1.91, N132 1.89", "N132": "H101 1.04, C133 1.48, C131 1.49, Si112 1.89"}, "bader_charges_e": {"O100": -1.66, "H101": 0.49, "Si112": 2.96, "N132": -1.34}, "gap_eV": {"r²SCAN+rVV10": 4.65, "HSE06-D3(BJ)": 5.71}, "dipole_e_Å": 0.4}, {"state": "the path's end", "is": "a minimum", "energy_eV": -0.69, "lengths_Å": {"H101–N132": 1.03, "Si112–O100": 2.01, "O100–H101": 2.3, "Si112–N132": 1.92}, "bonded_neighbours_Å": {"O100": "Al84 1.80, Al75 1.84, Si112 2.01", "H101": "N132 1.03", "Si112": "C117 1.88, C126 1.90, C113 1.94, N132 1.92, O100 2.01", "N132": "H101 1.03, C133 1.48, C131 1.49, Si112 1.92"}, "bader_charges_e": {"O100": -1.69, "H101": 0.47, "Si112": 3.0, "N132": -1.31}, "gap_eV": {"r²SCAN+rVV10": 4.33, "HSE06-D3(BJ)": 5.16}, "dipole_e_Å": 0.14, "other_bonds_since_the_reactants": "Al89–F124 formed"}, {"state": "the surface after the step", "is": "a minimum", "lengths_Å": {"Si112–O100": 1.68}, "bonded_neighbours_Å": {"O100": "Si112 1.68, Al84 1.84, Al75 1.92", "Si112": "O100 1.68, C113 1.86, C117 1.86, C126 1.87"}, "bader_charges_e": {"O100": -1.72, "Si112": 3.04}, "gap_eV": {"r²SCAN+rVV10": 4.66, "HSE06-D3(BJ)": 5.72}, "band_edges_from_the_vacuum_eV": {"r²SCAN+rVV10": {"highest_filled": -6.48, "lowest_empty": -1.82}, "HSE06-D3(BJ)": {"highest_filled": -7.33, "lowest_empty": -1.6}}, "dipole_e_Å": -0.06, "other_bonds_since_the_reactants": "Al89–F124 formed"}, {"state": "the leaving gas", "is": "a molecule of C₂H₇N", "lengths_Å": {"H101–N132": 1.01}, "bonded_neighbours_Å": {"H101": "N132 1.01", "N132": "H101 1.01, C131 1.45, C133 1.45"}, "bader_charges_e": {"H101": 0.34, "N132": -1.03}, "homo_lumo_gap_eV": {"r²SCAN+rVV10": 5.15, "HSE06-D3(BJ)": 5.61}}, {"state": "the products together on the surface", "bonded_neighbours_Å": {"O100": "Si112 1.68, Al84 1.85, Al75 1.92", "H101": "N132 1.03", "Si112": "O100 1.68, C113 1.85, C117 1.86, C126 1.87", "N132": "H101 1.03, C133 1.46, C131 1.46"}, "bader_charges_e": {"O100": -1.72, "H101": 0.43, "Si112": 3.04, "N132": -1.11}, "gap_eV": {"r²SCAN+rVV10": 3.99, "HSE06-D3(BJ)": 4.94}, "dipole_e_Å": -0.03}], "vibrations_at_its_top": {"method": "r²SCAN+rVV10, harmonic, with imaginary wavenumbers written as negative", "moving_atoms": "C7H19F3NO3Si", "zero_point_energy_less_the_reactants_eV": 0.19, "wavenumbers_per_cm": [3871, 3794, 3154, 3128, 3118, 3113, 3103, 3100, 3093, 3089, 3087, 3066, 3057, 3036, 3033, 3025, 3010, 3007, 2998, 1521, 1506, 1502, 1488, 1477, 1476, 1466, 1464, 1461, 1455, 1452, 1449, 1435, 1388, 1376, 1330, 1290, 1270, 1254, 1251, 1220, 1197, 1151, 1133, 1107, 1071, 1038, 1029, 1024, 916, 907, 871, 840, 827, 814, 804, 761, 747, 740, 731, 689, 640, 636, 621, 608, 575, 565, 552, 541, 535, 516, 450, 403, 374, 367, 336, 328, 313, 305, 290, 272, 266, 257, 248, 240, 229, 207, 204, 199, 188, 160, 149, 140, 132, 118, 101, 98, 70, 64, 60, 48, 39, -18]}, "positions_Å": {"the saddle": "Al75 9.00 2.48 16.02; Al84 8.09 0.06 15.67; O100 7.66 1.46 16.68; H101 8.45 -0.15 18.13; Si112 6.60 1.28 18.77; C113 5.84 1.11 20.51; H114 5.43 0.12 20.72; H115 5.01 1.82 20.55; H116 6.52 1.38 21.32; C117 5.31 0.46 17.71; H118 5.68 -0.49 17.29; H119 4.40 0.23 18.27; H120 5.07 1.10 16.86; F121 5.83 5.79 19.31; C122 5.80 5.29 18.06; F123 4.76 5.88 17.43; F124 6.94 5.76 17.46; C125 5.72 3.80 18.02; C126 6.89 3.14 18.76; H127 4.76 3.53 18.46; H128 5.70 3.51 16.97; H129 7.84 3.42 18.29; H130 6.92 3.49 19.79; C131 9.22 0.92 19.71; N132 8.11 0.18 19.06; C133 7.80 -1.08 19.79; H134 10.05 0.23 19.88; H135 9.56 1.71 19.04; H136 8.88 1.32 20.66; H137 6.94 -1.56 19.34; H138 7.60 -0.86 20.83; H139 8.66 -1.74 19.71", "the surface after the step": "Al75 9.16 2.47 15.91; Al84 8.16 -0.08 15.65; Al89 7.63 5.63 15.18; O100 7.70 1.43 16.60; Si112 7.01 1.42 18.13; C113 8.13 0.58 19.35; H114 8.06 -0.51 19.29; H115 7.86 0.86 20.37; H116 9.17 0.89 19.18; C117 5.37 0.56 17.96; H118 5.50 -0.47 17.61; H119 4.84 0.51 18.92; H120 4.73 1.09 17.26; F121 5.81 5.87 19.27; C122 5.73 5.39 18.03; F123 4.71 6.01 17.42; F124 6.88 5.83 17.39; C125 5.62 3.90 17.96; C126 6.81 3.21 18.63; H127 4.68 3.62 18.44; H128 5.54 3.65 16.90; H129 7.75 3.71 18.37; H130 6.73 3.29 19.72"}, "notes_on_the_results": {"doubts": ["O100–H101 parted between the path's start and intermediate 1, where no saddle was located, so the saddles given are those of other parts of the step.", "Intermediate 1 lies 0.55 eV above the path's start. No path up to it was converged, so a higher saddle may lie there."]}}, {"sort": "scission of its Si–NMe₂ bond", "equation": "SiMe₂(C₂H₄CF₃)(NMe₂) → SiMe₂(C₂H₄CF₃)* + NMe₂*", "reacting_bonds": {"where_the_path's_search_began": "with the molecule's Si brought to an OH bonded to two Al, and its N to an Al atom bonded to five O, across the bond between those", "bonds_to_form": ["Si112–O71", "N132–Al89"], "bonds_to_break": ["Si112–N132"], "bonds_free_to_break_or_stay": ["O71–Al89"]}, "outcome": "One saddle was found on the path.", "doubts": ["Some of these results are doubtful; see the notes after them."], "values": [{"quantity": "barrier, from the bound molecule to the highest saddle", "eV": {"r²SCAN+rVV10": 1.52, "HSE06-D3(BJ)": 1.46, "optB88-vdW": 1.54, "rev-vdW-DF2": 1.51, "ωB97M-V": 1.57}, "agreement": "The slab's 5 methods with dispersion span 0.11 eV, or 7% of r²SCAN+rVV10's value."}, {"quantity": "energy of the highest saddle, from the reactants apart", "eV": {"r²SCAN+rVV10": 0.08, "HSE06-D3(BJ)": 0.12, "optB88-vdW": -0.04, "rev-vdW-DF2": 0.29, "ωB97M-V": -0.02}, "agreement": "The slab's 5 methods with dispersion disagree on the sign, and span 0.33 eV, about a value near zero."}, {"quantity": "reaction energy with all the products on the surface, from the reactants apart", "eV": {"r²SCAN+rVV10": 0.0, "HSE06-D3(BJ)": 0.02, "optB88-vdW": -0.15, "rev-vdW-DF2": 0.21, "ωB97M-V": -0.1}, "agreement": "The slab's 5 methods with dispersion disagree on the sign, and span 0.36 eV."}], "states": [{"state": "the saddle", "is": "a saddle", "energy_eV": 0.08, "lengths_Å": {"Si112–O71": 1.83, "N132–Al89": 1.88, "Si112–N132": 2.53, "O71–Al89": 2.26}, "angles_deg": {"N132–Si112–O71": 73, "Al89–O71–Si112": 106, "Si112–N132–Al89": 95, "O71–Al89–N132": 79}, "imaginary_wavenumber_per_cm": 89, "bonded_neighbours_Å": {"O71": "H102 1.03, Si112 1.83, Al88 2.02, Al89 2.26", "Al89": "O90 1.79, O81 1.87, O78 1.95, O71 2.26, O56 2.37, N132 1.88", "Si112": "O71 1.83, C126 1.87, C113 1.87, C117 1.91", "N132": "C131 1.46, C133 1.47, Al89 1.88"}, "bader_charges_e": {"O71": -1.56, "Al89": 2.58, "Si112": 2.95, "N132": -1.38, "sum over the atoms from the gas": 0.02}, "gap_eV": {"r²SCAN+rVV10": 3.16, "HSE06-D3(BJ)": 4.02}, "dipole_e_Å": -0.3, "other_bonds_since_the_reactants": "O69–H108 formed, and O56–Al89 and O79–H108 parted"}, {"state": "the path's end", "is": "a minimum", "energy_eV": 0.0, "lengths_Å": {"Si112–O71": 1.77, "N132–Al89": 1.82, "Si112–N132": 3.16, "O71–Al89": 2.55}, "bonded_neighbours_Å": {"O71": "H102 1.02, Si112 1.77, Al88 2.04", "Al89": "O90 1.78, O81 1.84, O78 1.95, N132 1.82", "Si112": "O71 1.77, C113 1.86, C126 1.86, C117 1.87", "N132": "C131 1.45, C133 1.45, Al89 1.82"}, "bader_charges_e": {"O71": -1.56, "Al89": 2.57, "Si112": 3.0, "N132": -1.41, "sum over the atoms from the gas": 0.02}, "gap_eV": {"r²SCAN+rVV10": 2.6, "HSE06-D3(BJ)": 3.5}, "dipole_e_Å": -0.25, "other_bonds_since_the_reactants": "O69–H108 formed, and O56–Al89 and O79–H108 parted"}], "notes_on_the_results": {"doubts": ["By the path's start, O79–H108 parted too. The energies include that.", "In the saddle the molecule comes within 2.7 Å of its periodic image, so the values are those of a crowded layer."]}}], "rates": {"about": "Rates are by transition-state theory, from each named method's energies on r²SCAN+rVV10's structures, with a value for each temperature. The spread is the range of the methods' logarithms. rev-vdW-DF2 and optB88-vdW are close kin, so their agreement shows little. Gases are ideal, with their translation, rigid rotation, symmetry number and spin. Calculated vibrations are r²SCAN+rVV10's harmonic ones, of the whole molecule and of the surface's light atoms that it engages. A small imaginary one counts as real, and any under 50 cm⁻¹ is raised to that. Estimated vibrations come from a rule of ours, which turns a gas's rigid motions into soft vibrations and is fitted to calculated ones, so their prefactors are only typical ones. On 919 calculated states, most of them outside that fit, it misses the free energy's thermal part by 12% on average (about 13-fold in a rate at 280 °C), and by far more with bulky ligands, so it's shifted to match a like calculated state where there is one. Every site is taken to cover 0.2 nm², to match the calculated one, to ignore its neighbours and to trap each molecule that strikes it while it's empty. Desorption follows from that by detailed balance. “At once” marks a constant over kT/h, about 10¹³ s⁻¹, where this theory fails and no spread is given. A reaction's rate is how fast an unreacted site is converted for good, if that were its only reaction. A product can fall back until its by-product leaves, or until a further step uses it up, which is assumed to take a second. Only the time that a site spends unreacted is counted, so a rate can exceed that step's. The rate includes the wait for a molecule, so it can't exceed the collisions, and methods that all reach that limit may still differ on the barrier. Tunnelling, other conformers and a weakly bound molecule's free gliding are left out, so the spread isn't the whole error. These are single steps on an ideal face, and not rates of growth.", "celsius": [150, 250, 350, 450], "gas_pressure_Pa": 10, "log10_collisions_with_a_site_per_second": [4.3, 4.2, 4.2, 4.1], "the_whole_molecule": {"vibrations": "calculated", "entropy_of_adsorption_J_per_mol_K_at_250_C_and_1_bar": -249, "desorption": {"log10_prefactor_per_second_at_250_C": 21.0, "arrhenius_activation_energy_eV_at_250_C": {"r²SCAN+rVV10": 1.29, "rev-vdW-DF2": 1.07, "optB88-vdW": 1.42, "HSE06-D3(BJ)": 1.19, "ωB97M-V": 1.43}, "log10_rate_constant_per_second": {"r²SCAN+rVV10": [5.6, 8.6, 10.5, 12.0], "rev-vdW-DF2": [8.3, 10.7, 12.4, "at once"], "optB88-vdW": [4.0, 7.3, 9.5, 11.1], "HSE06-D3(BJ)": [6.8, 9.6, 11.4, 12.7], "ωB97M-V": [3.9, 7.2, 9.4, 11.0], "spread": [4.4, 3.5, 3.0, null]}}, "log10_share_of_sites_taken_if_it_did_not_react": {"r²SCAN+rVV10": [-1.3, -4.3, -6.4, -7.8], "rev-vdW-DF2": [-4.0, -6.5, -8.2, -9.4], "optB88-vdW": [-0.2, -3.1, -5.3, -6.9], "HSE06-D3(BJ)": [-2.6, -5.4, -7.2, -8.5], "ωB97M-V": [-0.2, -3.0, -5.2, -6.8], "spread": [3.8, 3.5, 3.0, 2.6]}}, "reactions": [{"equation": "O–H* + SiMe₂(C₂H₄CF₃)(NMe₂) → O–SiMe₂(C₂H₄CF₃)* + HNMe₂", "vibrations": "calculated", "over_its_transition_state_from_the_bound_molecule": {"log10_prefactor_per_second_at_250_C": 11.5, "arrhenius_activation_energy_eV_at_250_C": {"r²SCAN+rVV10": 0.8, "rev-vdW-DF2": 0.77, "optB88-vdW": 0.8, "HSE06-D3(BJ)": 0.83, "ωB97M-V": 0.88}, "log10_rate_constant_per_second": {"r²SCAN+rVV10": [1.9, 3.7, 5.0, 5.9], "rev-vdW-DF2": [2.3, 4.0, 5.2, 6.1], "optB88-vdW": [1.9, 3.7, 5.0, 5.8], "HSE06-D3(BJ)": [1.6, 3.5, 4.8, 5.7], "ωB97M-V": [0.9, 2.9, 4.3, 5.3], "spread": [1.4, 1.1, 0.9, 0.8]}}, "log10_reverse_rate_constant_per_second": {"r²SCAN+rVV10": [-6.9, -3.5, -1.3, 0.4], "rev-vdW-DF2": [-6.7, -3.4, -1.2, 0.4], "optB88-vdW": [-7.3, -3.9, -1.6, 0.1], "HSE06-D3(BJ)": [-8.1, -4.5, -2.1, -0.3], "ωB97M-V": [-6.3, -3.0, -0.9, 0.7], "spread": [1.8, 1.5, 1.2, 1.0]}, "desorption_of_its_by_product": {"log10_prefactor_per_second_at_250_C": 17.1, "arrhenius_activation_energy_eV_at_250_C": {"r²SCAN+rVV10": 0.7, "rev-vdW-DF2": 0.68, "optB88-vdW": 0.81, "HSE06-D3(BJ)": 0.72, "ωB97M-V": 0.67}, "log10_rate_constant_per_second": {"r²SCAN+rVV10": [8.7, 10.3, 11.4, 12.2], "rev-vdW-DF2": [8.9, 10.5, 11.6, 12.3], "optB88-vdW": [7.4, 9.3, 10.5, 11.4], "HSE06-D3(BJ)": [8.5, 10.2, 11.3, 12.0], "ωB97M-V": [9.1, 10.7, 11.7, 12.4], "spread": [1.7, 1.4, 1.2, 1.0]}}, "log10_chance_that_a_colliding_molecule_reacts_before_it_leaves": {"r²SCAN+rVV10": [-3.7, -4.8, -5.6, -6.1], "rev-vdW-DF2": [-6.0, -6.7, -7.1, -7.5], "optB88-vdW": [-2.2, -3.6, -4.5, -5.2], "HSE06-D3(BJ)": [-5.2, -6.1, -6.6, -7.0], "ωB97M-V": [-3.0, -4.3, -5.1, -5.7], "spread": [3.8, 3.1, 2.6, 2.3]}, "log10_rate_per_site_per_second_if_it_were_the_only_reaction": {"r²SCAN+rVV10": [0.6, -0.6, -1.4, -2.0], "rev-vdW-DF2": [-1.7, -2.5, -3.0, -3.3], "optB88-vdW": [1.7, 0.6, -0.4, -1.1], "HSE06-D3(BJ)": [-1.0, -1.9, -2.4, -2.9], "ωB97M-V": [0.7, -0.1, -0.9, -1.6], "spread": [3.4, 3.1, 2.6, 2.2]}}, {"equation": "SiMe₂(C₂H₄CF₃)(NMe₂) → SiMe₂(C₂H₄CF₃)* + NMe₂*", "note": "By r²SCAN+rVV10 at 150 °C its product mostly falls back, so its rate rests on the assumed further step, and would be higher if that is quicker.", "vibrations": "calculated and estimated", "over_its_transition_state_from_the_bound_molecule": {"log10_prefactor_per_second_at_250_C": 11.5, "log10_rate_constant_per_second": {"r²SCAN+rVV10": [-6.9, -3.4, -1.0, 0.7], "rev-vdW-DF2": [-6.8, -3.3, -0.9, 0.8], "optB88-vdW": [-7.1, -3.5, -1.1, 0.6], "HSE06-D3(BJ)": [-6.1, -2.8, -0.5, 1.2], "ωB97M-V": [-7.5, -3.8, -1.4, 0.4], "spread": [1.4, 1.0, 0.9, 0.8]}}, "log10_rate_per_site_per_second_if_it_were_the_only_reaction": {"r²SCAN+rVV10": [-19.9, -19.6, -19.5, -19.4], "rev-vdW-DF2": [-22.4, -21.6, -21.2, -20.8], "optB88-vdW": [-18.5, -18.2, -18.3, -18.3], "HSE06-D3(BJ)": [-20.1, -19.8, -19.6, -19.5], "ωB97M-V": [-19.2, -18.6, -18.6, -18.6], "spread": [3.9, 3.4, 2.9, 2.5]}}]}, "run_times": ["placing of the adsorbate's starts, by geometry alone: 8 s on 4 vCPUs (AMD EPYC).", "relaxations with a learned potential, and not DFT, 2 runs (139 atoms): 2 to 62 s each on one shared H100.", "anneals by molecular dynamics, and relaxations with a learned potential, and not DFT, 3 runs (129 to 139 atoms): 14 to 47 s each on one shared H100.", "search for poses with the learned potential PET-MAD-S 1.6.0 and D3 (139 atoms): 2,483 s on 16 vCPUs (AMD EPYC).", "r²SCAN+rVV10 relaxation, with the learned potential PET-MAD choosing the steps, 14 runs (111 to 139 atoms): 36 to 227 s each on 16 vCPUs (AMD EPYC, Intel Xeon).", "r²SCAN+rVV10 single point, with a search for lower electronic states, 16 runs (111 to 139 atoms): 46 to 167 s each on 16 vCPUs (AMD EPYC, Intel Xeon).", "r²SCAN+rVV10 relaxation of a molecule in the DFT code, with the learned potential PET-MAD choosing the steps (28 atoms): 38 s on 16 vCPUs (AMD EPYC).", "r²SCAN+rVV10 single point of a molecule in the DFT code, with a search for lower electronic states (28 atoms): 46 s on 16 vCPUs (AMD EPYC).", "search for the step's paths with the learned potential PET-MAD and D3(BJ), 2 runs (139 atoms): 8,256 to 11,049 s each on 16 vCPUs (AMD EPYC).", "first guesses at the step's saddles with the learned potential PET-MAD and D3(BJ), 2 runs (139 atoms): 594 to 651 s each on 16 vCPUs (AMD EPYC).", "searches for saddles and their ends with a learned potential, and not DFT, 6 runs (139 atoms): 28 to 437 s each on one shared H100.", "turning groups about their bonds, with no energies, 2 runs: 3 to 4 s each on 4 vCPUs (AMD EPYC, Intel Xeon).", "checks of the proposed structures with the learned potential PET-MAD and D3(BJ), 2 runs (139 atoms): 366 to 388 s each on 8 vCPUs (AMD EPYC).", "r²SCAN+rVV10 search for saddles and their ends in the DFT code, with the learned potential PET-MAD choosing the steps, 2 runs (139 atoms): 542 to 2,708 s each on 32 vCPUs (AMD EPYC, Intel Xeon).", "r²SCAN+rVV10 search for saddles and their ends in the DFT code, with the learned potential PET-MAD choosing the steps (139 atoms): 1,553 s on 16 vCPUs (AMD EPYC).", "r²SCAN+rVV10 relaxation of a molecule in the DFT code, with the learned potential PET-MAD choosing the steps (10 atoms): 30 s on 8 vCPUs (Intel Xeon).", "r²SCAN+rVV10 single point of a molecule in the DFT code, with a search for lower electronic states (10 atoms): 37 s on 8 vCPUs (AMD EPYC).", "rev-vdW-DF2 single point of a molecule in the DFT code, with a search for lower electronic states (28 atoms): 48 s on 16 vCPUs (Intel Xeon).", "optB88-vdW single point of a molecule in the DFT code, with a search for lower electronic states (28 atoms): 66 s on 16 vCPUs (AMD EPYC).", "HSE06-D3(BJ) single point of a molecule in the DFT code, with a search for lower electronic states (28 atoms): 56 s on 16 vCPUs (AMD EPYC).", "ωB97M-V single point of a molecule in the DFT code, with a search for lower electronic states (28 atoms): 111 s on 16 vCPUs (AMD EPYC).", "rev-vdW-DF2 single point of a molecule in the DFT code, with a search for lower electronic states (10 atoms): 27 s on 8 vCPUs (AMD EPYC).", "optB88-vdW single point of a molecule in the DFT code, with a search for lower electronic states (10 atoms): 27 s on 8 vCPUs (AMD EPYC).", "HSE06-D3(BJ) single point of a molecule in the DFT code, with a search for lower electronic states (10 atoms): 32 s on 8 vCPUs (AMD EPYC).", "ωB97M-V single point of a molecule in the DFT code, with a search for lower electronic states (10 atoms): 61 s on 8 vCPUs (AMD EPYC).", "rev-vdW-DF2 single point, with a search for lower electronic states, 3 runs (111 to 139 atoms): 46 to 57 s each on 16 vCPUs (AMD EPYC, Intel Xeon).", "optB88-vdW single point, with a search for lower electronic states, 3 runs (111 to 139 atoms): 40 to 91 s each on 16 vCPUs (AMD EPYC, Intel Xeon).", "HSE06-D3(BJ) single point, with a search for lower electronic states, 3 runs (111 to 139 atoms): 152 to 313 s each on 16 vCPUs (AMD EPYC, Intel Xeon).", "ωB97M-V single point, with a search for lower electronic states, 3 runs (111 to 139 atoms): 446 to 705 s each on 16 vCPUs (AMD EPYC, Intel Xeon).", "rev-vdW-DF2 single points on 4 structures in the DFT code, with a search for lower electronic states (139 atoms): 181 s on 16 vCPUs (AMD EPYC).", "optB88-vdW single points on 4 structures in the DFT code, with a search for lower electronic states (139 atoms): 409 s on 16 vCPUs (Intel Xeon).", "HSE06-D3(BJ) single points on 4 structures in the DFT code, with a search for lower electronic states (139 atoms): 634 s on 16 vCPUs (AMD EPYC).", "ωB97M-V single points on 4 structures in the DFT code, with a search for lower electronic states (139 atoms): 1,855 s on 16 vCPUs (AMD EPYC).", "rev-vdW-DF2 single points on 3 structures in the DFT code, with a search for lower electronic states (139 atoms): 338 s on 16 vCPUs (Intel Xeon).", "optB88-vdW single points on 3 structures in the DFT code, with a search for lower electronic states (139 atoms): 312 s on 16 vCPUs (Intel Xeon).", "HSE06-D3(BJ) single points on 3 structures in the DFT code, with a search for lower electronic states (139 atoms): 488 s on 16 vCPUs (AMD EPYC).", "ωB97M-V single points on 3 structures in the DFT code, with a search for lower electronic states (139 atoms): 1,320 s on 16 vCPUs (AMD EPYC).", "r²SCAN+rVV10 force constants by finite differences in the DFT code, 17 runs (28 to 139 atoms): 99 to 2,045 s each on 16 vCPUs (AMD EPYC, Intel Xeon).", "r²SCAN+rVV10 force constants by finite differences in the DFT code (10 atoms): 310 s on 8 vCPUs (AMD EPYC)."]}